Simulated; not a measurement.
{"formula": "AcCrO4Cl", "space_group": "C2/m", "property": "effective masses", "method": {"name": "r²SCAN without spin–orbit coupling or phonons, as the bare bands' conductivity masses, averaged over each edge's carriers at 300 K", "program": "The DFT code and BoltzTraP2 26.3.1", "known_error": "We have no test on bands as narrow as its electrons', whose masses depend strongly on the functional, and whose real carriers often hop as small polarons, while in our tests the holes' masses of nine semiconductors were 13% off HSE06's."}, "notes": ["A carrier's mass is the harmonic mean over directions.", "The distance to the next band is the least at one k-point, among the states within 0.1 eV of the edge.", "A density-of-states mass gives the effective density of states at 300 K, and can lie under the conductivity mass where a band isn't parabolic.", "Spin–orbit coupling on its heavy atoms can change the masses markedly.", "Values are capped at 50 mₑ. A heavier mass is only rough, and the interpolation's noise can make it far too light.", "Coordinates of k are in the reciprocal axes of the conventional cell.", "The remaining notes are on the crystal's structure and ground state.", "The gap in r²SCAN is typically 20 to 30% too narrow, by our tests."], "structure": {"cell": {"a": 10.525, "b": 7.62, "c": 6.998, "beta": 103.6}, "sites": [["Cr", "4i", 0.1358, 0, 0.258], ["Ac", "4i", 0.2729, 0, 0.8627], ["Cl", "4i", 0.4732, 0, 0.2384], ["O", "4i", 0.02, 0, 0.7604], ["O", "4i", 0.212, 0, 0.4876], ["O", "8j", 0.179, 0.1713, 0.1395]], "relaxed_in": "r²SCAN", "starting_structure": "a calculated one from the Alexandria database"}, "values": {"electron_mass_mₑ": 5.7, "electron_masses_by_direction_mₑ": {"normal to the ab plane": 3.7, "along a": 6.2, "along b": 10}, "electron_density_of_states_mass_mₑ": 5.1, "effective_density_of_conduction_states_at_300_K_per_cm3": 2.9e+20, "conduction_bottom_at": "zone-boundary point k = (0, 0, 0.5)", "distance_to_the_next_conduction_band_eV": 0.01, "hole_mass_mₑ": 2.1, "hole_masses_by_direction_mₑ": {"along c": 0.72, "normal to the bc plane": "over 50", "along b": "over 50"}, "hole_density_of_states_mass_mₑ": 10, "effective_density_of_valence_states_at_300_K_per_cm3": 8.3e+20, "valence_top_at": "Γ", "distance_to_the_next_valence_band_eV": 0.26}, "ground_state": {"method": "r²SCAN", "program": "dft", "energy_above_hull_meV_per_atom": 0, "magnetic_order": "none"}, "notes_on_the_results": {"notes": ["Holes, whose edge lies at Γ: 0.72 mₑ along c, 300 normal to the bc plane and 1900 along b, with a harmonic mean of 2.15. Their density-of-states mass, with all bands and valleys, is 10.3 mₑ. At the edge's own wavevector, the next band lies 0.36 eV lower. Among the states within 0.1 eV of the edge, that vertical distance falls to about 0.26 eV."]}, "run_times": {"this_property": ["r²SCAN single point with band energies, 5 runs (14 atoms, 45 k-points): from 11 s (bands at 57 k-points) to 42 s (bands at 264 k-points) on 16 vCPUs (Intel Xeon), summing to 2.7 min.", "r²SCAN single point with band energies (14 atoms, 45 k-points, bands at 1 k-point): 18 s on 4 vCPUs (Intel Xeon).", "BoltzTraP2, band interpolation and Boltzmann transport (14 atoms, 6 bands, 572 irreducible k-points): 6 s on 4 vCPUs (AMD EPYC).", "Together these used 45 vCPU-minutes."]}}